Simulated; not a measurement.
{"formula": "AgFe3(CO3)4", "space_group": "R32", "property": "electric field gradients and quadrupole couplings", "method": {"name": "r²SCAN+U (U = 2.5 eV on Fe)", "program": "dft", "known_error": "In our tests on 74 crystals, none a known magnet or with a U, 83 quadrupole couplings lay typically 10% from the measured ones, but small ones can be far off, and in four salts with nearly degenerate d orbitals Fe's Mössbauer splittings were mostly 1.6 to 3 times too large."}, "notes": ["The gradients are for atoms at rest. Vzz is the tensor's principal value of largest size. A coupling is the size of eQVzz/h, for the isotope's tabulated quadrupole moment Q (Stone, IAEA, INDC(NDS)-0833, 2021). A site's number counts its element's sites in the structure's order.", "The gradients are those of the magnetic state, whose order, uneven filling of the orbitals or slight distortion can give a site a gradient or an asymmetry that the structure's symmetry forbids. Where it makes a site's atoms differ, the largest is given. An NQR line leaves out the hyperfine field of that order, which would split it.", "The remaining notes are on the crystal's structure and ground state.", "r²SCAN+U can choose the wrong magnetic order, or give one to a crystal that really has none."], "caution": "Some of these results are doubtful; see the notes after them.", "structure": {"cell": {"a": 9.571, "c": 7.894}, "sites": [["Ag", "3a", 0, 0, 0], ["Fe", "9d", 0.5423, 0, 0], ["C", "3b", 0, 0, 0.5], ["C", "9e", 0.4565, 0, 0.5], ["O", "9e", 0.5925, 0, 0.5], ["O", "9e", 0.8659, 0, 0.5], ["O", "18f", 0.0071, 0.2075, 0.1913]], "relaxed_in": "r²SCAN+U (U = 2.5 eV on Fe)", "starting_structure": "a calculated one from the Alexandria database"}, "values": {"sites": {"Ag": {"Vzz_1e21_V_per_m2": -3.48, "asymmetry": 0.02}, "Fe": {"Vzz_1e21_V_per_m2": 13.4, "asymmetry": 0.27}, "C1": {"Vzz_1e21_V_per_m2": 2.95, "asymmetry": 0.0}, "C2": {"Vzz_1e21_V_per_m2": 2.78, "asymmetry": 0.14}, "O1": {"Vzz_1e21_V_per_m2": 12.7, "asymmetry": 0.76, "Vzz_axis": "at right angles to c (towards a neighbouring C)", "isotope": "17O", "quadrupole_coupling_size_MHz": 7.86, "highest_NQR_line_MHz": 2.16}, "O2": {"Vzz_1e21_V_per_m2": -12.6, "asymmetry": 0.99, "isotope": "17O", "quadrupole_coupling_size_MHz": 7.78, "highest_NQR_line_MHz": 2.06}, "O3": {"Vzz_1e21_V_per_m2": 12.4, "asymmetry": 0.99, "isotope": "17O", "quadrupole_coupling_size_MHz": 7.65, "highest_NQR_line_MHz": 2.03}}}, "ground_state": {"method": "r²SCAN+U", "program": "dft", "energy_above_hull_meV_per_atom": 28, "magnetic_order": "antiferromagnetic"}, "notes_on_the_results": {"notes": ["By Löwdin's projections, O1's p orbital along the axis of Vzz holds 1.45 electrons, and the two across it 1.77 each on average; O2's p orbital along the axis of Vzz holds 1.84 electrons, and the two across it 1.56 each on average; O3's p orbital along the axis of Vzz holds 1.46 electrons, and the two across it 1.74 each on average. These counts move charge from anions to cations, so they compare only between sites with like neighbours, and to about 0.03 electron. In our tests such counts followed large changes of a gradient, but not always those of about 10%.", "At Ag, Fe, C1 and C2, a coarser mesh of k-points may change the gradient by up to a quarter, or by 0.04 × 10²¹ V/m² where it is small.", "Where the asymmetry is near 1, Vzz's sign and axis say little.", "The remaining notes are on the crystal's structure and ground state.", "The electrons with a U may settle in several states, and this is the lowest that a search found in this cell.", "The ground state's Fermi level lies about 0.2 eV above a gap of about 0.6 eV, with 4 electrons between them for every 40 atoms, and less than 0.1 eV below a gap of about 2.1 eV, with 2 holes between them for every 40 atoms. A functional without exact exchange, or a high symmetry, can spread out a carrier that the real crystal traps.", "The crystal comes out as a metal with its U, which suits insulators: a U favours moments, and an order of charges or orbitals that would open a gap can be missed."]}, "run_times": {"this_property": ["r²SCAN+U single point with electric field gradients, 2 runs (40 atoms, spin-polarised): 5.2 min (144 k-points) and 9.3 min (252 k-points) on 16 vCPUs (AMD EPYC).", "r²SCAN+U single point (40 atoms, 256 k-points, spin-polarised): 11 min on 16 vCPUs (AMD EPYC).", "Together these used 6.7 vCPU-hours."]}}